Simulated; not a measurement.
{"formula": "K2BaPbF6", "space_group": "P2_1/c", "property": "orbital make-up of the electronic states", "method": {"name": "r²SCAN, with Löwdin's projections of the states", "program": "our DFT code", "known_error": "In our tests on 61 crystals, our DFT code and VASP agreed within 0.05 eV on a centre and 1 point on a share nine times in ten, but another choice of orbitals often changes a share by 10 to 60% of itself, and typically moves a centre by 0.1 eV, or by 0.3 for an early metal's d and 0.7 for a metal's p."}, "notes": ["Our DFT code projects the states on free atoms' orbitals, made orthogonal by Löwdin's method, and our own script averages over energy, so counts and shares are approximate.", "A shell's centre is the mean energy of the middle 80% of its filled states, over all its element's atoms, and its marks are the means around their 10% and 90% points. Its count includes its share of the bonds, so a formally empty shell has one too.", "What a shell has below the lowest energy that is counted, as in the 2s bands of N, O and F, is left out, so its count can be short.", "Energies are from the valence-band top, and states are counted down to −12 eV, or −17 for K 3p, Ba 5p and Pb 6s. A shell may have gaps between its marks, so its centre is a mean and needn't be a level. Weight in a distant band can pull a mark far out, and the centre too.", "The shares of the highest filled and the lowest empty state are means over any states that are degenerate with them. Those within 0.3 eV can differ, since a flatter band nearby can outweigh that state.", "The rest of the states lies in shells that aren't named, such as most elements' outer s, or in no orbital, as between the atoms. Most metals' empty p shells aren't projected on, so their neighbours' counts and shares take in part of that weight.", "The empty d shell of Ba is projected on for the shares, and not for the counts.", "The d shell of Ba is wide enough to take in part of the neighbours' states, so its weight in the filled states can be too high.", "These states are calculated without spin–orbit coupling, which would split Ba 5p and Pb 6p.", "The remaining notes are on the crystal's structure and ground state.", "Without spin–orbit coupling, the gap in r²SCAN of a halide of Tl or Pb is typically about 10% too narrow.", "With spin–orbit coupling a gap in r²SCAN is usually too narrow, so it needn't be nearer the real one than the gap without."], "values": {"filled_shells": {"K 3p": {"electrons_per_atom": 6.0, "centre_eV": -11.46, "lower_mark_eV": -11.5, "upper_mark_eV": -11.4}, "Ba 5p": {"electrons_per_atom": 5.9, "centre_eV": -10.05, "lower_mark_eV": -10.1, "upper_mark_eV": -8.6}, "Pb 6s": {"electrons_per_atom": 1.9, "centre_eV": -4.46, "lower_mark_eV": -6.3, "upper_mark_eV": -0.1}, "Pb 6p": {"electrons_per_atom": 0.7, "centre_eV": -3.12, "lower_mark_eV": -3.3, "upper_mark_eV": -2.7}, "F 2p": {"electrons_per_atom": 5.8, "centre_eV": -2.37, "lower_mark_eV": -3.3, "upper_mark_eV": -1.8}}, "shares_within_0.3_eV_of_the_valence_band_top_percent": {"F 2p": 63, "Pb 6s": 30, "Ba 5d": 2, "the rest": 5}, "shares_within_0.3_eV_of_the_conduction_band_bottom_percent": {"Pb 6p": 53, "F 2p": 8, "Ba 5d": 5, "Pb 6s": 1, "the rest": 33}, "shares_of_the_highest_filled_state_percent": {"F 2p": 65, "Pb 6s": 30, "the rest": 4}, "shares_of_the_lowest_empty_state_percent": {"Pb 6p": 53, "Ba 5d": 9, "F 2p": 7, "the rest": 31}}, "structure": {"cell": {"a": 6.518, "b": 6.77, "c": 11.277, "beta": 124.66}, "sites": [["K", "4e", 0.2732, 0.0574, 0.7504], ["Ba", "2a", 0, 0, 0], ["Pb", "2d", 0.5, 0, 0.5], ["F", "4e", 0.1197, 0.0747, 0.2583], ["F", "4e", 0.2805, 0.6964, 0.0753], ["F", "4e", 0.3869, 0.2069, 0.0776]], "relaxed_in": "r²SCAN", "starting_structure": "a calculated one from the Alexandria database"}, "ground_state": {"method": "r²SCAN", "program": "our DFT code", "energy_above_hull_meV_per_atom": 67, "magnetic_order": "none"}, "notes_on_the_results": {"notes": ["The highest energy at which K 3p holds most of the states is −11.33 eV, and the next band begins 1.20 eV above that. The highest energy at which Ba 5p holds most of the states is −9.98 eV, and the next band begins 3.65 eV above that."]}, "run_times": {"this_property": ["Our DFT code, r²SCAN single point with density of states, 2 runs (20 atoms, 48 k-points, 432-point k-mesh for the density of states): 55 to 61 s each on 16 vCPUs (Intel Xeon).", "Of these, the runs added for the analysis of the shells (methods run: r²SCAN) used 16 vCPU-minutes.", "Of these, the runs added for the analysis of the band edges (methods run: r²SCAN) used 15 vCPU-minutes.", "A calculation may also rest on runs that weren't added for it."]}}